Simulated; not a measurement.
{"formula": "Ag2In3Ga9", "space_group": "Immm", "property": "Bader charges", "method": {"name": "r²SCAN, with Bader's analysis of the density", "program": "our DFT code", "known_error": "In our tests on over 100 crystals, our DFT code's and VASP's mean charges of an element differed by 0.01 e in the median, and by about 0.3 e at most, in perchlorates, where our DFT code's match a calculation with all the electrons."}, "notes": ["Sites are numbered by element in the order of the structure's list, and are given only where an element's atoms differ by 0.05 e or more.", "A Bader charge is not an oxidation state: in a salt it's usually smaller, and in an alloy it also counts how the atoms share the space.", "Our own script averages the atoms' charges, and gives any maximum of the density on a bond between two like atoms of a non-metal or metalloid to those atoms.", "Electrons between the atoms, as in an electride, count as an atom's unless the density has a maximum there."], "structure": {"cell": {"a": 4.241, "b": 10.41, "c": 12.565}, "sites": [["Ag", "4g", 0, 0.2952, 0], ["In", "2b", 0, 0.5, 0.5], ["In", "4j", 0.5, 0, 0.3191], ["Ga", "2c", 0.5, 0.5, 0], ["Ga", "8l", 0, 0.1234, 0.1631], ["Ga", "8l", 0, 0.217, 0.358]], "relaxed_in": "r²SCAN", "starting_structure": "a calculated one from the Alexandria database"}, "values": {"mean_charges_e": {"Ag": -0.3, "In": 0.33, "Ga": -0.04}, "charges_of_unlike_sites_e": {"Ga1": -0.1, "Ga2": -0.08, "Ga3": 0.0}, "mean_basin_volumes_Å3": {"Ag": 19.7, "In": 23.1, "Ga": 18.7}}, "ground_state": {"method": "r²SCAN", "program": "our DFT code", "energy_above_hull_meV_per_atom": 86, "magnetic_order": "none"}, "run_times": {"this_property": ["Our DFT code, r²SCAN single point with Bader charges (14 atoms, 324 k-points): 14 s on 16 vCPUs (AMD EPYC)."]}}